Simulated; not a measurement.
{"material": "amorphous P₀.₈Hf₀.₂O₁.₇₅N₀.₄₄ on 3C-SiC", "family": "amorphous insulators on silicon, germanium and other cubic channels", "design": {"channel": "3C-SiC", "host": "P", "guest": "Hf", "share": 0.2, "nitrogen": 0.2}, "what": "one periodic stack of amorphous P₀.₈Hf₀.₂O₁.₇₅N₀.₄₄ and 3C-SiC(001), with two interfaces", "formula": "Hf6C60N16O68P24Si70", "method": "A stack is periodic, with two abrupt interfaces on 3C-SiC(001), and has no native oxide, interlayer, hydrogen or fixed charge. Both of the channel's faces end in Si. The insulator has just enough extra anions to take the electrons of the faces' cut bonds. The insulator was melted and quenched between the faces by the learned potential PET-MAD, with every mass set to 25 u, under restraints that keep the channel whole, its back bonds free of anions, the anions apart and the film unpolarised. Then r²SCAN relaxed it for up to about eight steps at one k-point, with the channel's inner planes held, and lined up the two sides by the potentials at their atoms. The insulator's edges are medians over 4 cells of the glass alone, which PET-MAD quenched and r²SCAN relaxed. They are from PBE0 with 1/ε∞ of exact exchange, in one snapshot of PET-MAD's zero-point and 300 K vibrations. The channel's edges are HSE06's at r²SCAN's lattice, with the valence edge raised as spin–orbit coupling raises r²SCAN's. The code is our DFT code, but for the channel's lattice and spin–orbit shift and the glass's ε∞, which are VASP's.", "check_against_measurements": {"summary": "This method failed its check, against internal photoemission from one group on 12 channels and photoemission from seven groups on silicon. Between channels, a change in the insulator's conduction edge over the channel's valence edge was 0.68 eV off (root mean square), where 0.5 was allowed and predicting no change gives 0.70. A change of insulator was 0.69 eV off for electrons, against 0.64, and 0.87 for holes, against 0.92. Without silica, both were about twice as far off as predicting no change. Against internal photoemission, the conduction edges of insulators other than silica lay 0.5 eV too low on silicon, on average, and 0.5 eV too high on germanium. Barriers for holes were 0.7 eV too high on average, and Al₂O₃'s and HfO₂'s on silicon 0.9 to 2.3 eV too high. Nine of the alloy channels weren't compared, SiGe among them. The channel's gap, which the barrier for electrons subtracts, is unchecked, as are the density, the permittivity and the bonds.", "properties": {}}, "caveats": ["The potential feels no long-range field, and it sets where the ions near the interface end up, and so the interface's dipole. Melting eight pairs again in r²SCAN moved their mean barriers by up to 0.7 eV, and the standard errors leave that out.", "A stack has a gap if r²SCAN gives it over 0.3 eV at its one k-point. The others are averaged in, and the mean is unsound if they are the majority.", "By our own rule, a cell is partly crystallised if its cations' strongest Bragg peak is over half a perfect crystal's. Glassy ones have 0.15 to 0.4 of it, and some lie between.", "The hybrid's gaps of these glasses can miss those of real films by about 2 eV either way. Silica's is 9.9 eV against a measured 8.9 (Afanas'ev and Stesmans, 2000)."], "this_stack": {"electron_barrier_ev": null, "hole_barrier_ev": null, "r2scan_gap_at_one_k_point_ev": 0.075}, "mean_of_all_stacks": {"electron_barrier_ev": null, "hole_barrier_ev": null, "percent_with_a_gap": 10.0}, "partly_crystallised": false, "strongest_bragg_peak_of_the_cations": 0.228, "mean_atom_of_the_channel_faces": {"bonds_to_insulator_anions": 2.05, "bonds_to_insulator_cations": 0.0, "bonds_along_the_face": 0.0, "share_with_under_four_bonds": 0.0}, "largest_force_left_ev_angstrom": 0.493, "quench_ps": 13.8, "structure_from_learned_potential": {"lattice_angstrom": [[8.708, 4.354, 0.0], [-4.354, 8.708, 0.0], [0.0, 0.0, 35.836]], "sites_fractional": [["Si", 0.9841, 0.9981, 0.3612], ["Si", 0.2652, 0.0948, 0.3664], ["Si", 0.1979, 0.4013, 0.363], ["Si", 0.4834, 0.4946, 0.3613], ["Si", 0.4121, 0.8039, 0.3618], ["Si", 0.6989, 0.8998, 0.3618], ["Si", 0.6339, 0.2047, 0.3644], ["Si", 0.9128, 0.3064, 0.3619], ["Si", 0.7617, 0.5984, 0.364], ["Si", 0.1268, 0.7123, 0.3681], ["C", 0.2467, 0.2477, 0.3348], ["C", 0.3494, 0.9574, 0.3358], ["C", 0.4481, 0.6498, 0.3323], ["C", 0.5488, 0.3429, 0.3351], ["C", 0.6526, 0.0527, 0.3334], ["C", 0.7436, 0.7486, 0.3324], ["C", 0.8488, 0.4585, 0.3354], ["C", 0.9491, 0.1525, 0.3321], ["C", 0.048, 0.8451, 0.3353], ["C", 0.1491, 0.5565, 0.3359], ["Si", 0.0995, 0.1997, 0.3027], ["Si", 0.199, 0.9001, 0.3039], ["Si", 0.2976, 0.6012, 0.3031], ["Si", 0.399, 0.295, 0.3041], ["Si", 0.4992, 0.0046, 0.304], ["Si", 0.5972, 0.6994, 0.3021], ["Si", 0.6994, 0.4002, 0.3036], ["Si", 0.8004, 0.1008, 0.3023], ["Si", 0.8992, 0.7957, 0.3038], ["Si", 0.9993, 0.5058, 0.3044], ["C", 0.15, 0.05, 0.2734], ["C", 0.45, 0.15, 0.2734], ["C", 0.35, 0.45, 0.2734], ["C", 0.65, 0.55, 0.2734], ["C", 0.55, 0.85, 0.2734], ["C", 0.85, 0.95, 0.2734], ["C", 0.75, 0.25, 0.2734], ["C", 0.05, 0.35, 0.2734], ["C", 0.95, 0.65, 0.2734], ["C", 0.25, 0.75, 0.2734], ["Si", 0.0, 0.0, 0.243], ["Si", 0.3, 0.1, 0.243], ["Si", 0.2, 0.4, 0.243], ["Si", 0.5, 0.5, 0.243], ["Si", 0.4, 0.8, 0.243], ["Si", 0.7, 0.9, 0.243], ["Si", 0.6, 0.2, 0.243], ["Si", 0.9, 0.3, 0.243], ["Si", 0.8, 0.6, 0.243], ["Si", 0.1, 0.7, 0.243], ["C", 0.25, 0.25, 0.2126], ["C", 0.35, 0.95, 0.2126], ["C", 0.45, 0.65, 0.2126], ["C", 0.55, 0.35, 0.2126], ["C", 0.65, 0.05, 0.2126], ["C", 0.75, 0.75, 0.2126], ["C", 0.85, 0.45, 0.2126], ["C", 0.95, 0.15, 0.2126], ["C", 0.05, 0.85, 0.2126], ["C", 0.15, 0.55, 0.2126], ["Si", 0.1, 0.2, 0.1823], ["Si", 0.2, 0.9, 0.1823], ["Si", 0.3, 0.6, 0.1823], ["Si", 0.4, 0.3, 0.1823], ["Si", 0.5, 1.0, 0.1823], ["Si", 0.6, 0.7, 0.1823], ["Si", 0.7, 0.4, 0.1823], ["Si", 0.8, 0.1, 0.1823], ["Si", 0.9, 0.8, 0.1823], ["Si", 1.0, 0.5, 0.1823], ["C", 0.15, 0.05, 0.1519], ["C", 0.45, 0.15, 0.1519], ["C", 0.35, 0.45, 0.1519], ["C", 0.65, 0.55, 0.1519], ["C", 0.55, 0.85, 0.1519], ["C", 0.85, 0.95, 0.1519], ["C", 0.75, 0.25, 0.1519], ["C", 0.05, 0.35, 0.1519], ["C", 0.95, 0.65, 0.1519], ["C", 0.25, 0.75, 0.1519], ["Si", 0.0, 0.0, 0.1215], ["Si", 0.3, 0.1, 0.1215], ["Si", 0.2, 0.4, 0.1215], ["Si", 0.5, 0.5, 0.1215], ["Si", 0.4, 0.8, 0.1215], ["Si", 0.7, 0.9, 0.1215], ["Si", 0.6, 0.2, 0.1215], ["Si", 0.9, 0.3, 0.1215], ["Si", 0.8, 0.6, 0.1215], ["Si", 0.1, 0.7, 0.1215], ["C", 0.25, 0.25, 0.0911], ["C", 0.35, 0.95, 0.0911], ["C", 0.45, 0.65, 0.0911], ["C", 0.55, 0.35, 0.0911], ["C", 0.65, 0.05, 0.0911], ["C", 0.75, 0.75, 0.0911], ["C", 0.85, 0.45, 0.0911], ["C", 0.95, 0.15, 0.0911], ["C", 0.05, 0.85, 0.0911], ["C", 0.15, 0.55, 0.0911], ["Si", 0.1012, 0.2034, 0.0608], ["Si", 0.1983, 0.8985, 0.0614], ["Si", 0.2964, 0.5969, 0.0591], ["Si", 0.4012, 0.2988, 0.0606], ["Si", 0.5011, 0.9989, 0.0613], ["Si", 0.6005, 0.7002, 0.0605], ["Si", 0.7, 0.4035, 0.06], ["Si", 0.7987, 0.1034, 0.0619], ["Si", 0.8973, 0.8, 0.0599], ["Si", 0.0006, 0.5041, 0.0578], ["C", 0.1508, 0.0507, 0.0326], ["C", 0.4528, 0.1474, 0.0307], ["C", 0.3514, 0.4434, 0.0284], ["C", 0.6484, 0.554, 0.0293], ["C", 0.5489, 0.8506, 0.0306], ["C", 0.8475, 0.957, 0.0323], ["C", 0.751, 0.2506, 0.0312], ["C", 0.056, 0.3521, 0.0271], ["C", 0.9423, 0.6535, 0.0266], ["C", 0.2415, 0.7497, 0.0291], ["Si", 0.9955, 0.016, 0.0036], ["Si", 0.304, 0.0825, 0.0025], ["Si", 0.2187, 0.3689, 0.995], ["Si", 0.4996, 0.5047, 0.999], ["Si", 0.3972, 0.797, 0.0016], ["Si", 0.6999, 0.9091, 0.0016], ["Si", 0.6021, 0.1985, 0.0008], ["Si", 0.9008, 0.2966, 0.0], ["Si", 0.7811, 0.6079, 0.9922], ["Si", 0.0814, 0.7328, 0.9971], ["O", 0.4378, 0.6518, 0.9799], ["O", 0.8406, 0.3558, 0.5439], ["O", 0.7756, 0.2596, 0.3842], ["O", 0.1057, 0.908, 0.459], ["P", 0.6452, 0.3941, 0.8667], ["O", 0.9085, 0.3597, 0.745], ["O", 0.1226, 0.1945, 0.8314], ["O", 0.7196, 0.9676, 0.6365], ["P", 0.6098, 0.3412, 0.612], ["P", 0.7602, 0.4777, 0.5578], ["P", 0.3919, 0.5222, 0.8316], ["O", 0.986, 0.416, 0.836], ["O", 0.5041, 0.5039, 0.4893], ["Hf", 0.1497, 0.7699, 0.7485], ["P", 0.5367, 0.9435, 0.4946], ["N", 0.0163, 0.9238, 0.8423], ["N", 0.4562, 0.3034, 0.6206], ["O", 0.5555, 0.8506, 0.3836], ["O", 0.1713, 0.744, 0.8084], ["O", 0.6672, 0.5737, 0.9512], ["O", 0.9846, 0.844, 0.523], ["O", 0.6929, 0.289, 0.8381], ["N", 0.8755, 0.1072, 0.7979], ["O", 0.6123, 0.2675, 0.5079], ["P", 0.8882, 0.6989, 0.6931], ["O", 0.2921, 0.1085, 0.6422], ["O", 0.5707, 0.1399, 0.403], ["O", 0.2755, 0.8923, 0.7189], ["O", 0.0807, 0.9644, 0.7728], ["N", 0.6463, 0.707, 0.6314], ["O", 0.3619, 0.156, 0.7381], ["O", 0.7828, 0.496, 0.7868], ["P", 0.0241, 0.9983, 0.539], ["O", 0.0527, 0.6867, 0.4091], ["O", 0.1705, 0.3762, 0.8837], ["N", 0.4941, 0.4434, 0.8594], ["O", 0.944, 0.6742, 0.8388], ["N", 0.6896, 0.3505, 0.9076], ["O", 0.8414, 0.9526, 0.3829], ["P", 0.9984, 0.0148, 0.8058], ["O", 0.9357, 0.0645, 0.569], ["O", 0.4962, 0.0348, 0.6109], ["P", 0.5697, 0.3673, 0.4784], ["P", 0.4828, 0.2519, 0.7288], ["N", 0.1789, 0.9922, 0.5464], ["N", 0.0169, 0.7706, 0.7069], ["O", 0.0539, 0.3533, 0.3845], ["O", 0.0428, 0.8853, 0.9797], ["O", 0.1197, 0.0434, 0.3843], ["O", 0.7403, 0.5861, 0.527], ["O", 0.5293, 0.19, 0.6917], ["O", 0.81, 0.68, 0.4013], ["N", 0.5657, 0.352, 0.9747], ["O", 0.7513, 0.5265, 0.8566], ["P", 0.4336, 0.5525, 0.7474], ["O", 0.6145, 0.4311, 0.5717], ["O", 0.0181, 0.5902, 0.7654], ["O", 0.9528, 0.5334, 0.8979], ["P", 0.7548, 0.5805, 0.6331], ["O", 0.4645, 0.0135, 0.4546], ["Hf", 0.3766, 0.0242, 0.6919], ["P", 0.6547, 0.0479, 0.603], ["O", 0.2927, 0.1771, 0.5017], ["N", 0.6962, 0.2039, 0.5971], ["O", 0.7556, 0.775, 0.9791], ["N", 0.9423, 0.0621, 0.5004], ["O", 0.3432, 0.4476, 0.3843], ["N", 0.8885, 0.6169, 0.6552], ["O", 0.2764, 0.7585, 0.3852], ["P", 0.1413, 0.3381, 0.8433], ["O", 0.6874, 0.9812, 0.566], ["O", 0.5991, 0.2483, 0.7575], ["O", 0.8181, 0.5937, 0.7228], ["N", 0.4338, 0.9687, 0.5262], ["O", 0.4604, 0.5027, 0.7895], ["O", 0.2275, 0.4476, 0.9561], ["P", 0.3073, 0.0742, 0.5318], ["O", 0.5607, 0.7939, 0.4816], ["O", 0.152, 0.7231, 0.8779], ["O", 0.0886, 0.6601, 0.9576], ["O", 0.3392, 0.167, 0.5707], ["Hf", 0.7741, 0.2784, 0.7854], ["N", 0.8393, 0.4275, 0.9721], ["P", 0.4545, 0.1438, 0.4323], ["O", 0.5236, 0.8888, 0.6752], ["P", 0.084, 0.7762, 0.8419], ["O", 0.6506, 0.0533, 0.9794], ["O", 0.8972, 0.566, 0.4573], ["O", 0.3262, 0.1456, 0.4076], ["Hf", 0.774, 0.1424, 0.5346], ["O", 0.6874, 0.4202, 0.4539], ["P", 0.9199, 0.6923, 0.4338], ["P", 0.3881, 0.1619, 0.6117], ["O", 0.6198, 0.5408, 0.3841], ["O", 0.3513, 0.9415, 0.9795], ["P", 0.693, 0.4165, 0.9472], ["O", 0.7615, 0.8148, 0.6909], ["N", 0.8613, 0.8175, 0.4577], ["O", 0.9487, 0.1519, 0.9792], ["O", 0.6747, 0.0162, 0.4949], ["Hf", 0.6864, 0.6234, 0.4765], ["P", 0.9763, 0.9097, 0.4803], ["P", 0.6554, 0.8316, 0.6587], ["O", 0.2885, 0.6073, 0.7444], ["Hf", 0.1484, 0.5567, 0.9148], ["O", 0.4289, 0.4032, 0.7255], ["P", 0.9086, 0.5357, 0.8573], ["P", 0.8903, 0.5133, 0.7555], ["N", 0.6829, 0.4364, 0.6408], ["O", 0.2572, 0.2144, 0.9784], ["O", 0.2515, 0.413, 0.8195], ["O", 0.8231, 0.5622, 0.5899], ["O", 0.4622, 0.2858, 0.451], ["O", 0.5451, 0.6361, 0.7326]]}, "structure_after_r2scan": {"lattice_angstrom": [[8.708, 4.354, 0.0], [-4.354, 8.708, 0.0], [0.0, 0.0, 35.836]], "sites_fractional": [["Si", 0.984, 0.9974, 0.3614], ["Si", 0.2664, 0.0897, 0.3665], ["Si", 0.1999, 0.3996, 0.3634], ["Si", 0.4868, 0.4946, 0.3623], ["Si", 0.4109, 0.8022, 0.362], ["Si", 0.6982, 0.8996, 0.3616], ["Si", 0.6356, 0.2031, 0.3648], ["Si", 0.9138, 0.3061, 0.362], ["Si", 0.7633, 0.6002, 0.3638], ["Si", 0.1273, 0.7053, 0.3685], ["C", 0.249, 0.2455, 0.3355], ["C", 0.3488, 0.9549, 0.3355], ["C", 0.4493, 0.6483, 0.3327], ["C", 0.5503, 0.3428, 0.3358], ["C", 0.6517, 0.0528, 0.3333], ["C", 0.7423, 0.7488, 0.332], ["C", 0.8497, 0.459, 0.3356], ["C", 0.9495, 0.1522, 0.3321], ["C", 0.0475, 0.8422, 0.336], ["C", 0.1513, 0.5537, 0.3356], ["Si", 0.1003, 0.1993, 0.3031], ["Si", 0.1982, 0.8988, 0.3042], ["Si", 0.2986, 0.6005, 0.3034], ["Si", 0.4, 0.295, 0.3045], ["Si", 0.4988, 0.004, 0.304], ["Si", 0.5968, 0.6993, 0.3021], ["Si", 0.7002, 0.4003, 0.304], ["Si", 0.8005, 0.1008, 0.3025], ["Si", 0.8987, 0.7954, 0.304], ["Si", 0.0002, 0.5054, 0.3045], ["C", 0.15, 0.05, 0.2734], ["C", 0.45, 0.15, 0.2734], ["C", 0.35, 0.45, 0.2734], ["C", 0.65, 0.55, 0.2734], ["C", 0.55, 0.85, 0.2734], ["C", 0.85, 0.95, 0.2734], ["C", 0.75, 0.25, 0.2734], ["C", 0.05, 0.35, 0.2734], ["C", 0.95, 0.65, 0.2734], ["C", 0.25, 0.75, 0.2734], ["Si", 0.0, 0.0, 0.243], ["Si", 0.3, 0.1, 0.243], ["Si", 0.2, 0.4, 0.243], ["Si", 0.5, 0.5, 0.243], ["Si", 0.4, 0.8, 0.243], ["Si", 0.7, 0.9, 0.243], ["Si", 0.6, 0.2, 0.243], ["Si", 0.9, 0.3, 0.243], ["Si", 0.8, 0.6, 0.243], ["Si", 0.1, 0.7, 0.243], ["C", 0.25, 0.25, 0.2126], ["C", 0.35, 0.95, 0.2126], ["C", 0.45, 0.65, 0.2126], ["C", 0.55, 0.35, 0.2126], ["C", 0.65, 0.05, 0.2126], ["C", 0.75, 0.75, 0.2126], ["C", 0.85, 0.45, 0.2126], ["C", 0.95, 0.15, 0.2126], ["C", 0.05, 0.85, 0.2126], ["C", 0.15, 0.55, 0.2126], ["Si", 0.1, 0.2, 0.1823], ["Si", 0.2, 0.9, 0.1823], ["Si", 0.3, 0.6, 0.1823], ["Si", 0.4, 0.3, 0.1823], ["Si", 0.5, 1.0, 0.1823], ["Si", 0.6, 0.7, 0.1823], ["Si", 0.7, 0.4, 0.1823], ["Si", 0.8, 0.1, 0.1823], ["Si", 0.9, 0.8, 0.1823], ["Si", 1.0, 0.5, 0.1823], ["C", 0.15, 0.05, 0.1519], ["C", 0.45, 0.15, 0.1519], ["C", 0.35, 0.45, 0.1519], ["C", 0.65, 0.55, 0.1519], ["C", 0.55, 0.85, 0.1519], ["C", 0.85, 0.95, 0.1519], ["C", 0.75, 0.25, 0.1519], ["C", 0.05, 0.35, 0.1519], ["C", 0.95, 0.65, 0.1519], ["C", 0.25, 0.75, 0.1519], ["Si", 0.0, 0.0, 0.1215], ["Si", 0.3, 0.1, 0.1215], ["Si", 0.2, 0.4, 0.1215], ["Si", 0.5, 0.5, 0.1215], ["Si", 0.4, 0.8, 0.1215], ["Si", 0.7, 0.9, 0.1215], ["Si", 0.6, 0.2, 0.1215], ["Si", 0.9, 0.3, 0.1215], ["Si", 0.8, 0.6, 0.1215], ["Si", 0.1, 0.7, 0.1215], ["C", 0.25, 0.25, 0.0911], ["C", 0.35, 0.95, 0.0911], ["C", 0.45, 0.65, 0.0911], ["C", 0.55, 0.35, 0.0911], ["C", 0.65, 0.05, 0.0911], ["C", 0.75, 0.75, 0.0911], ["C", 0.85, 0.45, 0.0911], ["C", 0.95, 0.15, 0.0911], ["C", 0.05, 0.85, 0.0911], ["C", 0.15, 0.55, 0.0911], ["Si", 0.1014, 0.2011, 0.0615], ["Si", 0.199, 0.8983, 0.0617], ["Si", 0.2973, 0.5968, 0.0595], ["Si", 0.4018, 0.2978, 0.0607], ["Si", 0.5015, 0.9985, 0.0612], ["Si", 0.6004, 0.6999, 0.0605], ["Si", 0.7, 0.4031, 0.06], ["Si", 0.7983, 0.1034, 0.0621], ["Si", 0.8982, 0.8002, 0.0598], ["Si", 0.0013, 0.5035, 0.0583], ["C", 0.1509, 0.0493, 0.0331], ["C", 0.4538, 0.1471, 0.0308], ["C", 0.3516, 0.4425, 0.0285], ["C", 0.6485, 0.5539, 0.0292], ["C", 0.5489, 0.8493, 0.0306], ["C", 0.8466, 0.9571, 0.0328], ["C", 0.7509, 0.2503, 0.0314], ["C", 0.0555, 0.3494, 0.0291], ["C", 0.9462, 0.6524, 0.0259], ["C", 0.2444, 0.7501, 0.0302], ["Si", 0.9946, 0.0161, 0.0045], ["Si", 0.3046, 0.0806, 0.0033], ["Si", 0.2141, 0.3628, 0.9981], ["Si", 0.5005, 0.5027, 0.9993], ["Si", 0.3976, 0.7956, 0.0018], ["Si", 0.7, 0.909, 0.0022], ["Si", 0.6036, 0.1973, 0.0009], ["Si", 0.9028, 0.2961, 0.0015], ["Si", 0.7836, 0.6097, 0.9934], ["Si", 0.0885, 0.7364, 0.9981], ["O", 0.4356, 0.6487, 0.979], ["O", 0.8621, 0.304, 0.5404], ["O", 0.7767, 0.2603, 0.3843], ["O", 0.1641, 0.9057, 0.46], ["P", 0.709, 0.3844, 0.8663], ["O", 0.9676, 0.3186, 0.7453], ["O", 0.2151, 0.1934, 0.8396], ["O", 0.7675, 0.9087, 0.6332], ["P", 0.6537, 0.289, 0.6139], ["P", 0.7913, 0.4265, 0.5573], ["P", 0.4678, 0.4685, 0.8195], ["O", 0.0579, 0.3991, 0.84], ["O", 0.5102, 0.4566, 0.4973], ["Hf", 0.2107, 0.7169, 0.7434], ["P", 0.5504, 0.9092, 0.4925], ["N", 0.0966, 0.899, 0.8374], ["N", 0.501, 0.2573, 0.6254], ["O", 0.5545, 0.8504, 0.3834], ["O", 0.2505, 0.7078, 0.8056], ["O", 0.675, 0.5733, 0.9501], ["O", 0.0329, 0.8114, 0.5185], ["O", 0.7516, 0.2729, 0.8392], ["N", 0.9442, 0.0802, 0.7975], ["O", 0.6191, 0.2176, 0.5119], ["P", 0.9545, 0.6428, 0.6891], ["O", 0.3311, 0.068, 0.6471], ["O", 0.5793, 0.1351, 0.4043], ["O", 0.3434, 0.8414, 0.7179], ["O", 0.0954, 0.8902, 0.7648], ["N", 0.7067, 0.6456, 0.631], ["O", 0.4293, 0.0974, 0.7365], ["O", 0.8508, 0.4618, 0.7875], ["P", 0.0496, 0.9577, 0.5398], ["O", 0.0582, 0.6571, 0.4091], ["O", 0.2592, 0.4024, 0.8845], ["N", 0.5572, 0.4436, 0.854], ["O", 0.0162, 0.6531, 0.8368], ["N", 0.7167, 0.3488, 0.9084], ["O", 0.8397, 0.9554, 0.3824], ["P", 0.0472, 0.9634, 0.7994], ["O", 0.9472, 0.9986, 0.5697], ["O", 0.5352, 0.9882, 0.6196], ["P", 0.5725, 0.3205, 0.4838], ["P", 0.5497, 0.1908, 0.7267], ["N", 0.2009, 0.9639, 0.553], ["N", 0.0901, 0.7084, 0.7005], ["O", 0.0554, 0.3517, 0.3846], ["O", 0.0369, 0.8844, 0.9808], ["O", 0.1194, 0.0433, 0.3844], ["O", 0.7608, 0.5407, 0.5289], ["O", 0.6061, 0.1242, 0.6916], ["O", 0.8214, 0.6908, 0.3984], ["N", 0.5716, 0.352, 0.9738], ["O", 0.8196, 0.5095, 0.857], ["P", 0.4922, 0.495, 0.7348], ["O", 0.65, 0.3826, 0.5748], ["O", 0.0855, 0.5455, 0.7651], ["O", 0.017, 0.5318, 0.8992], ["P", 0.812, 0.5177, 0.6324], ["O", 0.4814, 0.9841, 0.4532], ["Hf", 0.4453, 0.9653, 0.6882], ["P", 0.6877, 0.995, 0.6033], ["O", 0.3095, 0.153, 0.5095], ["N", 0.7306, 0.1501, 0.5973], ["O", 0.7543, 0.7744, 0.98], ["N", 0.9773, 0.0364, 0.5024], ["O", 0.3457, 0.4459, 0.3849], ["N", 0.9488, 0.5492, 0.6538], ["O", 0.2757, 0.7567, 0.3855], ["P", 0.2143, 0.3381, 0.8486], ["O", 0.6952, 0.9318, 0.5651], ["O", 0.6585, 0.2056, 0.7576], ["O", 0.8827, 0.5539, 0.7227], ["N", 0.4472, 0.9292, 0.5245], ["O", 0.5319, 0.4576, 0.7806], ["O", 0.2045, 0.4378, 0.959], ["P", 0.3302, 0.0388, 0.5357], ["O", 0.5743, 0.7585, 0.4794], ["O", 0.2274, 0.7096, 0.875], ["O", 0.1338, 0.6841, 0.9575], ["O", 0.3828, 0.1158, 0.5755], ["Hf", 0.8326, 0.2446, 0.7852], ["N", 0.8448, 0.4294, 0.9739], ["P", 0.4626, 0.1181, 0.4325], ["O", 0.5895, 0.8236, 0.6764], ["P", 0.1619, 0.7495, 0.8381], ["O", 0.6516, 0.0519, 0.9798], ["O", 0.8735, 0.5684, 0.4556], ["O", 0.3337, 0.1214, 0.4086], ["Hf", 0.7953, 0.0929, 0.5339], ["O", 0.6879, 0.3761, 0.4585], ["P", 0.9231, 0.6901, 0.4321], ["P", 0.4282, 0.1186, 0.6162], ["O", 0.6238, 0.5418, 0.3857], ["O", 0.3508, 0.9399, 0.9802], ["P", 0.7039, 0.4175, 0.9484], ["O", 0.8358, 0.7636, 0.6866], ["N", 0.9106, 0.8287, 0.4529], ["O", 0.9501, 0.1526, 0.9804], ["O", 0.6917, 0.9753, 0.4941], ["Hf", 0.6795, 0.5764, 0.4805], ["P", 0.028, 0.8982, 0.4776], ["P", 0.7185, 0.7731, 0.6567], ["O", 0.3479, 0.5464, 0.7374], ["Hf", 0.2059, 0.5701, 0.92], ["O", 0.489, 0.3404, 0.7196], ["P", 0.9775, 0.5233, 0.8587], ["P", 0.9547, 0.4735, 0.755], ["N", 0.7399, 0.3761, 0.642], ["O", 0.2586, 0.2132, 0.9798], ["O", 0.3164, 0.4168, 0.8175], ["O", 0.8725, 0.4985, 0.5888], ["O", 0.4607, 0.2503, 0.4562], ["O", 0.6048, 0.5762, 0.7204]]}, "definitions": "The barrier for holes is the channel's valence edge less the insulator's, and that for electrons is the insulator's conduction edge less the channel's. By our own rule, the glass's valence edge passes over one filled level for every 20 anions, which in oxides usually puts it 0.2 to 0.7 eV under the highest, and with nitrogen can put it further. Its conduction edge passes over up to as many empty levels that are spread over fewer than ten atoms.", "notes_on_the_results": {"why_null": "Most of this design's stacks have no gap, so charge can cross their interfaces and pin the line-up. The mean barriers are left null, as are those of each stack with no gap."}, "run_times": ["r²SCAN and HSE06 on the channel's crystal in our DFT code (8 atoms): 9 s on 16 vCPUs (AMD EPYC).", "melt, quench and vibrations of the glass with PET-MAD, 6 runs (111 atoms): 1,717 to 2,786 s each on 4 vCPUs (AMD EPYC).", "r²SCAN relaxation of the glass in our DFT code, 4 runs (111 atoms): 376 to 580 s each on 16 vCPUs (AMD EPYC).", "levels of the glass in our DFT code, once with HSE06 and twice with dielectric-dependent PBE0, 4 runs (111 atoms): 298 to 375 s each on 16 vCPUs (AMD EPYC, Intel Xeon).", "r²SCAN relaxation of the glass in our DFT code, with no result, 2 runs: 558 to 807 s each on 16 vCPUs (AMD EPYC).", "melt and quench of the insulator on the channel with PET-MAD, 10 runs (244 atoms): 829 to 1,654 s each on 16 vCPUs (AMD EPYC, Intel Xeon).", "r²SCAN relaxation of the stack in our DFT code, 10 runs (244 atoms): 167 to 463 s each on 16 vCPUs (AMD EPYC, Intel Xeon)."]}